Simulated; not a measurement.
{"formula": "Nb2O2(SO4)3", "space_group": "Pna2_1", "property": "electric field gradients and quadrupole couplings", "method": {"name": "r²SCAN", "program": "dft", "known_error": "In our tests on 74 crystals, 83 quadrupole couplings of various elements lay typically 10% from the measured ones, and within 25% four times in five, though small ones can be far off."}, "notes": ["The gradients are for atoms at rest. Vzz is the tensor's principal value of largest size. A coupling is the size of eQVzz/h, for the isotope's tabulated quadrupole moment Q (Stone, IAEA, INDC(NDS)-0833, 2021). A site's number counts its element's sites in the structure's order.", "The remaining notes are on the crystal's structure and ground state.", "In a wide-gap oxide of Ti, V, Nb, Ta, Mo or W, the gap in r²SCAN is typically 0 to 15% below the measured edge of absorption, by our tests."], "caution": "Some of these results are doubtful; see the notes after them.", "structure": {"cell": {"a": 9.964, "b": 11.889, "c": 8.686}, "sites": [["Nb", "4a", 0.0646, 0.1242, 0], ["Nb", "4a", 0.1193, 0.6205, 0.0459], ["S", "4a", 0.0542, 0.1392, 0.4323], ["S", "4a", 0.1675, 0.496, 0.6546], ["S", "4a", 0.2413, 0.3562, 0.1101], ["O", "4a", 0.0074, 0.0389, 0.5185], ["O", "4a", 0.0386, 0.7667, 0.9661], ["O", "4a", 0.0533, 0.4615, 0.5463], ["O", "4a", 0.0581, 0.1161, 0.2694], ["O", "4a", 0.0691, 0.1312, 0.8069], ["O", "4a", 0.1141, 0.5739, 0.7689], ["O", "4a", 0.1234, 0.6497, 0.2348], ["O", "4a", 0.1282, 0.8218, 0.5386], ["O", "4a", 0.137, 0.281, 0.0421], ["O", "4a", 0.1869, 0.1733, 0.4917], ["O", "4a", 0.2121, 0.4693, 0.0445], ["O", "4a", 0.2368, 0.3996, 0.7109], ["O", "4a", 0.2425, 0.3546, 0.2736], ["O", "4a", 0.2459, 0.0627, 0.0427]], "relaxed_in": "r²SCAN", "starting_structure": "a measured one from the Crystallography Open Database"}, "values": {"sites": {"Nb1": {"Vzz_1e21_V_per_m2": 6.78, "asymmetry": 0.92, "Vzz_axis": "at 83° to its shortest bond (to O)", "isotope": "93Nb", "quadrupole_coupling_size_MHz": 52.4, "highest_NQR_line_MHz": 8.11}, "Nb2": {"Vzz_1e21_V_per_m2": -4.07, "asymmetry": 0.45, "Vzz_axis": "at 22° to its shortest bond (to O)", "isotope": "93Nb", "quadrupole_coupling_size_MHz": 31.5, "highest_NQR_line_MHz": 5.15}, "S1": {"Vzz_1e21_V_per_m2": -2.07, "asymmetry": 0.33, "isotope": "33S", "quadrupole_coupling_size_MHz": 3.48, "highest_NQR_line_MHz": 1.77}, "S2": {"Vzz_1e21_V_per_m2": -5.58, "asymmetry": 0.37, "isotope": "33S", "quadrupole_coupling_size_MHz": 9.36, "highest_NQR_line_MHz": 4.78}, "S3": {"Vzz_1e21_V_per_m2": -4.7, "asymmetry": 0.04, "isotope": "33S", "quadrupole_coupling_size_MHz": 7.89, "highest_NQR_line_MHz": 3.95}, "O1": {"Vzz_1e21_V_per_m2": 14.9, "asymmetry": 0.11, "isotope": "17O", "quadrupole_coupling_size_MHz": 9.2, "highest_NQR_line_MHz": 2.75}, "O2": {"Vzz_1e21_V_per_m2": 15.1, "asymmetry": 0.15, "isotope": "17O", "quadrupole_coupling_size_MHz": 9.33, "highest_NQR_line_MHz": 2.79}, "O3": {"Vzz_1e21_V_per_m2": 14.2, "asymmetry": 0.1, "isotope": "17O", "quadrupole_coupling_size_MHz": 8.8, "highest_NQR_line_MHz": 2.63}, "O4": {"Vzz_1e21_V_per_m2": 13.7, "asymmetry": 0.02, "isotope": "17O", "quadrupole_coupling_size_MHz": 8.5, "highest_NQR_line_MHz": 2.55}, "O5": {"Vzz_1e21_V_per_m2": -4.89, "asymmetry": 0.41, "isotope": "17O", "quadrupole_coupling_size_MHz": 3.03, "highest_NQR_line_MHz": 0.881}, "O6": {"Vzz_1e21_V_per_m2": 13.7, "asymmetry": 0.08, "isotope": "17O", "quadrupole_coupling_size_MHz": 8.47, "highest_NQR_line_MHz": 2.54}, "O7": {"Vzz_1e21_V_per_m2": -5.05, "asymmetry": 0.03, "isotope": "17O", "quadrupole_coupling_size_MHz": 3.13, "highest_NQR_line_MHz": 0.938}, "O8": {"Vzz_1e21_V_per_m2": 14.5, "asymmetry": 0.29, "isotope": "17O", "quadrupole_coupling_size_MHz": 9.0, "highest_NQR_line_MHz": 2.66}, "O9": {"Vzz_1e21_V_per_m2": 14.7, "asymmetry": 0.25, "isotope": "17O", "quadrupole_coupling_size_MHz": 9.11, "highest_NQR_line_MHz": 2.7}, "O10": {"Vzz_1e21_V_per_m2": 14.7, "asymmetry": 0.18, "isotope": "17O", "quadrupole_coupling_size_MHz": 9.08, "highest_NQR_line_MHz": 2.71}, "O11": {"Vzz_1e21_V_per_m2": 14.8, "asymmetry": 0.13, "isotope": "17O", "quadrupole_coupling_size_MHz": 9.19, "highest_NQR_line_MHz": 2.75}, "O12": {"Vzz_1e21_V_per_m2": 11.8, "asymmetry": 0.11, "isotope": "17O", "quadrupole_coupling_size_MHz": 7.33, "highest_NQR_line_MHz": 2.19}, "O13": {"Vzz_1e21_V_per_m2": 11.8, "asymmetry": 0.03, "isotope": "17O", "quadrupole_coupling_size_MHz": 7.3, "highest_NQR_line_MHz": 2.19}, "O14": {"Vzz_1e21_V_per_m2": 14.3, "asymmetry": 0.12, "isotope": "17O", "quadrupole_coupling_size_MHz": 8.85, "highest_NQR_line_MHz": 2.65}}}, "ground_state": {"method": "r²SCAN", "program": "dft", "energy_above_hull_meV_per_atom": 0, "magnetic_order": "none"}, "notes_on_the_results": {"notes": ["By Löwdin's projections, Nb1's d orbitals hold 3.01 electrons, and dxy + dx²−y² − (dxz + dyz)/2 − dz² is +0.23, with z along the axis of Vzz; Nb2's d orbitals hold 3.00 electrons, and dxy + dx²−y² − (dxz + dyz)/2 − dz² is −0.34, with z along the axis of Vzz. These counts move charge from anions to cations, so they compare only between sites with like neighbours, and to about 0.03 electron. A positive imbalance makes Vzz more positive, but uneven p orbitals, which aren't counted, often outweigh it.", "Where the asymmetry is near 1, Vzz's sign and axis say little."]}, "run_times": {"this_property": ["r²SCAN single point with electric field gradients (76 atoms, 54 k-points): 89 s on 16 vCPUs (AMD EPYC).", "r²SCAN single point (76 atoms, 54 k-points): 92 s on 16 vCPUs (AMD EPYC).", "Together these used 48 vCPU-minutes."]}}